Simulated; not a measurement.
{"formula": "TaFe2", "space_group": "Fd-3m", "property": "relaxed structure and formation energy", "method": {"name": "r²SCAN", "program": "dft", "known_error": "On magnetic metals in our tests, it missed measured formation enthalpies by 0.08 eV per atom and volumes by 2% on average. Its competing phases and elements may have used any of our builds. Put on one zero, their energies agreed within 0.13 meV per atom in nine of ten, but about one magnetic run in fifty ended in another state."}, "notes": ["A learned potential took the relaxation's first steps, and DFT finished it. No distortion of lower symmetry was looked for, except any that an order of spins or orbitals brings, so the crystal may be unstable against one.", "The values with spin–orbit coupling rest on a further run, with no atom moved and the spins started along c. All the others leave it out.", "The hull is built from a list of measured and predicted phases of these elements, in the same method. Most of those were relaxed by a learned potential and then loosely by DFT, which in a few left the potential's cell as it was.", "In our tests the cohesive energies of 22 transition metals missed by 0.4 eV per atom on average, and a compound carries its elements' errors in proportion.", "The states at the Fermi level are averaged over about 0.1 eV.", "The formation energy is relative to bcc Ta and ferromagnetic bcc Fe.", "r²SCAN puts the magnetic metals Cr, Fe and Co too low in energy beside many of their compounds, so one that has been made can seem unstable, most of all where that element is among its competing phases. In our tests, the formation energies of CoSb, Co₂P, Zr₂Co, HfCo₂, FeGe, FeSi and Cr₃Si lay about 0.1 to 0.2 eV per atom above measured ones, but those of Pt's alloys with Cr or Fe (CrPt₃, FePt, FePt₃ and Fe₃Pt) lay about as far below.", "r²SCAN can give a metal moments that are too large, or that the real one lacks, and can choose the wrong order."], "structure": {"origin_choice": 2, "cell": {"a": 6.854}, "sites": [["Ta", "8a", 0.125, 0.125, 0.125], ["Fe", "16d", 0.5, 0.5, 0.5]], "relaxed_in": "r²SCAN", "before_relaxation": {"source": "a calculated one from the Open Quantum Materials Database", "space_group": "Fd-3m", "origin_choice": 2, "cell": {"a": 6.776}, "sites": [["Ta", "8a", 0.125, 0.125, 0.125], ["Fe", "16d", 0.5, 0.5, 0.5]]}}, "values": {"formation_energy_eV_per_atom": -0.08, "energy_above_hull_meV_per_atom": 0, "cohesive_energy_eV_per_atom": 5.84, "band_gap_eV": 0.0, "states_at_fermi_level_per_eV_per_atom": 1.0, "unenhanced_sommerfeld_coefficient_mJ_per_K2_per_mol_of_atoms": 2.37, "density_g_per_cm3": 12.07, "volume_Å3_per_atom": 13.42, "magnetic_order": "ferromagnetic", "kind_of_order_is_decided_in_this_method": true, "net_moment_μB_per_formula_unit": 4.16, "formation_energy_with_spin_orbit_eV_per_atom": -0.087, "band_gap_with_spin_orbit_eV": 0.0, "states_at_fermi_level_with_spin_orbit_per_eV_per_atom": 0.88, "dimensions_of_bonding": 3, "is_polar": false, "nearest_neighbours_Å": {"Fe–Fe": 2.42, "Ta–Fe": 2.84}, "neighbours": {"Ta": "12 Fe at 2.84 Å and 4 Ta at 2.97 Å", "Fe": "6 Fe at 2.42 Å and 6 Ta at 2.84 Å [icosahedron]"}, "lowest_mixture_of_other_formulas": [{"formula": "TaFe3", "space_group": "R3m", "share_of_atoms": 0.606, "formation_energy_eV_per_atom": -0.062, "structure_is_by_analogy": true}, {"formula": "Ta6Fe7", "space_group": "R-3m", "share_of_atoms": 0.394, "formation_energy_eV_per_atom": -0.094, "structure_is_from": "the Materials Project"}], "energy_above_that_mixture_meV_per_atom": -6}, "measured": ["Measured on TaFe2 (P63/mmc): band gap 0 eV (metallic, no gap).", "Measured on TaFe2 (P63/mmc): formation enthalpy -57.8 kJ/mol.", "Measured on TaFe2 (P63/mmc): formation enthalpy -13.8 kcal/mol, or -0.199 eV/atom (298 K)."], "notes_on_the_results": {"notes": ["Another structure of this formula, one from the Materials Project in space group P6_3/mmc, lies 3 meV per atom below the crystal, which counts as a tie, and has nearly the same volume.", "The relaxed crystal is itself among the listed phases, one built by analogy with a form of NbFe₂."]}, "run_times": {"relaxation_and_ground_state": ["The learned potential PET-OMat, first guess at the structure, which DFT may not use (6 atoms): 7 s on 4 vCPUs (Intel Xeon).", "r²SCAN single point, 15 runs: from 3 s (6 atoms, 5×5×5 k-mesh, spin-polarised) to 36 s (12 atoms, 256 k-points, spin-polarised, light settings) on 4 vCPUs (Intel Xeon), summing to 3.0 min.", "r²SCAN single point (12 atoms, 500 k-points, spin-polarised): 14 s on 16 vCPUs (Intel Xeon).", "r²SCAN relaxation (6 atoms, 8×8×8 k-mesh, spin-polarised, 5 steps): 18 s on 4 vCPUs (Intel Xeon).", "r²SCAN relaxation, 2 runs (spin-polarised, 5 steps): 15 s (6 atoms, 8×8×8 k-mesh) and 16 s (12 atoms, 256 k-points) on 16 vCPUs (Intel Xeon).", "r²SCAN single point (6 atoms, 432 k-points, spin-polarised, light settings): 12 s on 4 vCPUs (Intel Xeon).", "r²SCAN single point with band energies (6 atoms, 10×10×10 k-mesh, bands at 108 k-points, spin-polarised): 23 s on 4 vCPUs (Intel Xeon).", "r²SCAN single point with density of states (6 atoms, 6×6×6 k-mesh, 12×12×12 k-mesh for the density of states, spin-polarised): 8 s on 4 vCPUs (Intel Xeon).", "r²SCAN+SOC single point with density of states (6 atoms, 6×6×6 k-mesh, 12×12×12 k-mesh for the density of states): 21 s on 16 vCPUs (Intel Xeon).", "Together these used 34 vCPU-minutes."]}}